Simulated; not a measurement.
{"formula": "Ba5P", "space_group": "P4/mmm", "property": "plasma frequency and Fermi velocity", "method": {"name": "r²SCAN", "program": "The DFT code and BoltzTraP2 26.3.1", "known_error": "In our tests on 28 metals, its plasma frequencies missed the measured ones by 13% in the median and were mostly too high, most of all in the magnets Fe and FeSn, at 1.7 and 2.6 times the measured."}, "notes": ["BoltzTraP2 interpolated the bands from 4140 irreducible k-points. The sums over the Fermi surface are at 300 K, without spin–orbit coupling. The plasma frequency is Drude's, unscreened. All electrons are taken to have one mean free path λ, which isn't calculated. Correlations that make electrons heavier are left out.", "These are the figures of the magnetic order that is given, and can change much with that order."], "caution": "Some of these results are doubtful; see the notes after them.", "structure": {"cell": {"a": 4.116, "c": 18.736}, "sites": [["Ba", "1a", 0, 0, 0], ["Ba", "2g", 0, 0, 0.4114], ["Ba", "2h", 0.5, 0.5, 0.1962], ["P", "1d", 0.5, 0.5, 0.5]], "relaxed_in": "r²SCAN", "starting_structure": "a calculated one from the Alexandria database"}, "values": {"plasma_frequency_eV": 1.18, "rms_fermi_velocity_1e5_m_per_s": 2.43, "resistivity_times_mean_free_path_1e-16_ohm_m2": 96.5, "lowest_plasma_frequency_eV": 0.12, "highest_plasma_frequency_eV": 1.44, "resistivity_times_mean_free_path_along_best_axis_1e-16_ohm_m2": 64.7, "resistivity_times_mean_free_path_along_worst_axis_1e-16_ohm_m2": null}, "ground_state": {"method": "r²SCAN", "program": "dft", "energy_above_hull_meV_per_atom": 67, "magnetic_order": "antiferromagnetic"}, "notes_on_the_results": {"notes": ["The plasma frequency is 1.44 eV in the ab plane and 0.12 along c, with a root mean square of 1.18. On their own k-mesh, these sums have 0.48 states per eV and atom at the Fermi level.", "The resistivity times λ is 64.7 × 10⁻¹⁶ Ω m² in the ab plane and 5900 along c, with a harmonic mean of 96.5. A product of over 999 isn't given as a value, since it is only rough, and the k-mesh's noise can make it far too low.", "A plasma frequency under 0.2 eV may be mostly the k-mesh's noise.", "The remaining notes are on the crystal's structure and ground state.", "Only some starts reach its moments, and DFT often gives such a metal moments that the real one lacks, so this one's may not be real."]}, "run_times": {"this_property": ["r²SCAN single point with band energies, 18 runs (12 atoms, 144 k-points, spin-polarised): from 25 s (bands at 25 k-points) to 3.6 min (bands at 680 k-points) on 16 vCPUs, summing to 37 min.", "BoltzTraP2, band interpolation and Boltzmann transport, 6 runs (12 atoms, 20 bands): from 3 s (25 irreducible k-points) to 25 s (1,584 irreducible k-points) on 4 vCPUs (Intel Xeon), summing to 46 s.", "BoltzTraP2, band interpolation and Boltzmann transport (12 atoms, 20 bands, 4,140 irreducible k-points): 2.0 min on 32 vCPUs (AMD EPYC).", "Together these used 11 vCPU-hours."]}}